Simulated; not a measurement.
{"formula": "Na2MgFeF7", "space_group": "Imma", "property": "band gap", "method": {"name": "HSE06, without phonons or spin–orbit coupling", "program": "dft", "known_error": "In our tests on 44 magnetic insulators of 3d metals, HSE06 missed the measured gap, mostly an edge of absorption, by 0.7 eV on average, and was usually too wide."}, "notes": ["HSE06's band edges were sought on its k-mesh, at points where the ground state's bands lie at or near their edges, and where its own levels pointed to a narrower gap. So a place that symmetry doesn't fix is usually taken from those bands, and is only rough.", "Excitations within a partly filled d shell can absorb light far below this gap.", "Coordinates of k are in the reciprocal axes of the conventional cell.", "The remaining notes are on the crystal's structure and ground state.", "r²SCAN+U can choose the wrong magnetic order, or give one to a crystal that really has none."], "values": {"band_gap_eV": 5.38, "gap_type": "indirect, but nearly direct", "valence_top_at": "near k = (0.51, 0.44, 0.45)", "conduction_bottom_at": "Γ", "least_direct_gap_eV": 5.39, "least_direct_gap_at": "zone-boundary point k = (0.5, 0.5, 0)", "sizes_of_the_largest_moments_within_atomic_spheres_μB": {"Fe": 4.13}}, "structure": {"cell": {"a": 7.18, "b": 10.248, "c": 7.431}, "sites": [["Na", "4a", 0, 0, 0], ["Na", "4c", 0.25, 0.25, 0.25], ["Mg", "4d", 0.25, 0.25, 0.75], ["Fe", "4b", 0, 0, 0.5], ["F", "4e", 0, 0.25, 0.8414], ["F", "8h", 0, 0.0927, 0.2687], ["F", "16j", 0.2, 0.1165, 0.5654]], "relaxed_in": "r²SCAN+U (U = 2.5 eV on Fe)", "starting_structure": "a calculated one from the Materials Project"}, "ground_state": {"method": "r²SCAN+U", "program": "dft", "energy_above_hull_meV_per_atom": 2, "band_gap_eV": 4.03, "magnetic_order": "antiferromagnetic"}, "run_times": {"this_property": ["HSE06 single point with band energies (22 atoms, 3×3×3 k-mesh, bands at 5 k-points, spin-polarised): 31 s on 16 vCPUs (Intel Xeon)."]}}